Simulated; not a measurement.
{"formula": "SnS2", "space_group": "P-3m1", "property": "core-level shift in X-ray photoemission", "of": {"line": "Sn 3d", "reference": "white tin, in space group 141"}, "method": {"name": "r²SCAN without spin–orbit coupling, with a core electron taken out of one atom in a supercell of 54 atoms, and the valence electrons relaxed (ΔSCF). Our own script subtracts the reference crystal's result", "program": "VASP 6.6.1, with our DFT code and pydefect 0.10.1 for a charged supercell's images", "known_error": "In our tests on 31 lines of mostly covalent crystals with a gap and no oxygen or halogen, it missed the measured shifts by 0.3 eV on average, usually too high, and by about 0.9 in diamond, AlN and ZnS, while in ionic oxides most shifts were about 1 eV too high."}, "notes": ["The hole leaves the supercell charged. The screening part includes a correction of +0.28 eV for its periodic images, with the electrons' permittivity of 5.2 to 7.5 that our DFT code gives in r²SCAN.", "Counted from the valence band's top, as the known error's measurements of such crystals are too, a shift tells as much of that top as of the atom's charge. Counted from the Fermi level, as most spectra are, the line would lie higher by up to that top's real distance from the conduction band. The top is r²SCAN's, whose error differs between kinds of state, so a small shift between two crystals with unlike tops may be the functional's.", "A positive shift is a higher binding energy than the reference's. The initial-state part is from the level's depth in the ground state, and the screening part is positive where the hole is screened less well than in the reference. Satellites, vibrations and surfaces are left out.", "The level's depth is from the crystal's own cell, and the screening part from two runs of the supercell with the same settings, with the hole and without. There the hole's atom is a species of its own, and the others may have softer PAW files.", "The reference was calculated at its measured structure.", "The remaining notes are on the crystal's structure and ground state.", "The gap in r²SCAN+rVV10 is typically 20 to 30% too narrow, by our tests."], "structure": {"cell": {"a": 3.661, "c": 5.965}, "sites": [["Sn", "1a", 0, 0, 0], ["S", "2d", "1/3", "2/3", 0.2455]], "relaxed_in": "r²SCAN+rVV10", "starting_structure": "a calculated one from the Materials Project"}, "values": {"binding_energy_from_the_valence_band_top_eV": 485.14, "binding_energy_shift_eV": 0.24, "initial_state_part_eV": -0.73, "screening_part_eV": 0.97, "counted_from": "the valence band's top", "reference_counted_from": "the Fermi level"}, "ground_state": {"method": "r²SCAN+rVV10", "program": "our DFT code", "energy_above_hull_meV_per_atom": 0, "magnetic_order": "none"}, "run_times": {"this_property": ["Our DFT code, r²SCAN DFPT permittivity and Born charges with their ground state (3 atoms, 288 k-points, 288-point k-mesh for the density and further k-points of its own for the field's response): 11 s on 4 vCPUs (AMD EPYC).", "pydefect, image-charge correction: 2 s on 4 vCPUs (AMD EPYC).", "Its runs, timed or not, include those on its reference."]}}